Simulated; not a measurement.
{"formula": "TiTa6Mo2", "space_group": "C2/m", "property": "Bader charges", "method": {"name": "r²SCAN, with Bader's analysis of the density", "program": "our DFT code", "known_error": "In our tests on over 100 crystals, our DFT code's and VASP's mean charges of an element differed by 0.01 e in the median, and by about 0.3 e at most, in perchlorates, where our DFT code's match a calculation with all the electrons."}, "notes": ["Sites are numbered by element in the order of the structure's list, and are given only where an element's atoms differ by 0.05 e or more.", "A Bader charge is not an oxidation state: in a salt it's usually smaller, and in an alloy it also counts how the atoms share the space.", "Our own script averages the atoms' charges, and gives any maximum of the density on a bond between two like atoms of a non-metal or metalloid to those atoms.", "Electrons between the atoms, as in an electride, count as an atom's unless the density has a maximum there.", "The values leave out spin–orbit coupling."], "values": {"mean_charges_e": {"Ti": 1.13, "Ta": 0.08, "Mo": -0.8}, "charges_of_unlike_sites_e": {"Ta1": 0.09, "Ta2": -0.04, "Ta3": 0.19}, "mean_basin_volumes_Å3": {"Ti": 11.2, "Ta": 17.8, "Mo": 19.2}}, "structure": {"cell": {"a": 10.311, "b": 3.24, "c": 9.867, "beta": 108.57}, "sites": [["Ti", "2a", 0, 0, 0], ["Ta", "4i", 0.009, 0, 0.3294], ["Ta", "4i", 0.3238, 0, 0.1156], ["Ta", "4i", 0.3305, 0, 0.4348], ["Mo", "4i", 0.3339, 0, 0.7788]], "relaxed_in": "r²SCAN", "starting_structure": "a calculated one from the Alexandria database"}, "ground_state": {"method": "r²SCAN", "program": "our DFT code", "energy_above_hull_meV_per_atom": 28, "magnetic_order": "none"}, "run_times": {"this_property": ["Our DFT code, r²SCAN single point with Bader charges (9 atoms, 576 k-points): 28 s on 16 vCPUs (AMD EPYC)."]}}